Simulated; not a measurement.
{"series": "Core levels after a step on α-cristobalite SiO₂(101) with 4.9 single silanols per nm²: first HfL₄ binds at O–H and loses L as HL; then H₂O replaces the grafted group's L with OH, releasing HL; and in this step H₂O replaces the grafted group's L with OH, releasing HL", "what_changes": "the ligand L", "about": "These values are gathered from the members' own records, and the series may have further members that aren't given here. A pair of members is compared in the methods that have both. The methods disagree on it if two put it in opposite orders, each by more than any stated margin, and it's otherwise too close to tell if one is within that margin. Signs are counted likewise. A percentage is null where the mean size is within the margin. Agreement between methods doesn't show that they're right.", "quantities": [{"quantity": "Hf 4f7/2 binding energy from the clean face's vacuum level, in eV", "methods_and_checks": ["Plane-wave PAW DFT in VASP 6.6.1, as the difference of total energies with and without a core hole, corrected on a surface for the hole's periodic images. Each functional takes the same structure, which r²SCAN+rVV10 in our DFT code relaxed, mostly from a learned potential's proposal. Each element's binding energies are tied to one measured line, so the functionals' agreement on their size shows little, and it's their changes between members that test them. The runs have a frozen core, and on our test molecules r²SCAN's 2p shifts of Al, Si, P and S were on average 6 to 7% larger than all-electron PySCF's, by up to 0.6 eV, and some metals' were off by as large a share or more. A small shift whose initial- and final-state parts nearly cancel can be off by a larger one. A member with unlike atoms of an element gives the sort that its note names. Unless the quantity names an element, that atom can be of another element from one member to the next, as the one that binds comes first. Outside metals each face has its own zero, its vacuum level, so a change of binding energy between faces includes that of their potentials, and spectra wouldn't show it as it stands. Members can differ in their site and coverage, and their own records have the known errors."], "members": [{"member": "Cl", "note": "4f7/2 of Hf in ClH2HfO2, bonded to 2 O and Cl, and to 2 O of the surface; its sort is unchecked against measurements", "r²SCAN": 23.12, "HSE06": 23.13, "PBEsol": 22.75}, {"member": "NEtMe", "note": "4f7/2 of Hf in C3H10HfNO2, bonded to 2 O and N, and to 2 O of the surface; its sort is unchecked against measurements", "r²SCAN": 22.17, "HSE06": 22.17, "PBEsol": 21.84}], "agreement": {"margin": 0.1, "all methods": {"on_each_member's_sign": {"agree": 2, "disagree": 0}, "on_each_pair's_order": {"agree": 1, "disagree": 0}}, "HSE06 against r²SCAN": {"on_each_member's_sign": {"agree": 2, "disagree": 0}, "on_each_pair's_order": {"agree": 1, "disagree": 0}, "mean_difference": 0.005, "mean_absolute_difference_as_percent_of_the_mean_size": 0.0, "mean_absolute_difference_in_changes_between_members_as_percent_of_their_mean_size": 1.1}, "PBEsol against r²SCAN": {"on_each_member's_sign": {"agree": 2, "disagree": 0}, "on_each_pair's_order": {"agree": 1, "disagree": 0}, "mean_difference": -0.35, "mean_absolute_difference_as_percent_of_the_mean_size": 1.5, "mean_absolute_difference_in_changes_between_members_as_percent_of_their_mean_size": 4.2}}}, {"quantity": "O 1s binding energy from the clean face's vacuum level, in eV", "methods_and_checks": ["Plane-wave PAW DFT in VASP 6.6.1, as the difference of total energies with and without a core hole, corrected on a surface for the hole's periodic images. Each functional takes the same structure, which r²SCAN+rVV10 in our DFT code relaxed, mostly from a learned potential's proposal. Each element's binding energies are tied to one measured line, so the functionals' agreement on their size shows little, and it's their changes between members that test them. The runs have a frozen core, and on our test molecules r²SCAN's 2p shifts of Al, Si, P and S were on average 6 to 7% larger than all-electron PySCF's, by up to 0.6 eV, and some metals' were off by as large a share or more. A small shift whose initial- and final-state parts nearly cancel can be off by a larger one. A member with unlike atoms of an element gives the sort that its note names. Unless the quantity names an element, that atom can be of another element from one member to the next, as the one that binds comes first. Outside metals each face has its own zero, its vacuum level, so a change of binding energy between faces includes that of their potentials, and spectra wouldn't show it as it stands. Members can differ in their site and coverage, and their own records have the known errors."], "members": [{"member": "Cl", "note": "1s of O in ClH2HfO2, bonded to H and Hf; its sort is unchecked against measurements", "r²SCAN": 537.93, "HSE06": 537.91, "PBEsol": 537.97}, {"member": "NEtMe", "note": "1s of O in C3H10HfNO2, bonded to H and Hf; its sort is unchecked against measurements", "r²SCAN": 537.65, "HSE06": 537.63, "PBEsol": 537.68}], "agreement": {"margin": 0.1, "all methods": {"on_each_member's_sign": {"agree": 2, "disagree": 0}, "on_each_pair's_order": {"agree": 1, "disagree": 0}}, "HSE06 against r²SCAN": {"on_each_member's_sign": {"agree": 2, "disagree": 0}, "on_each_pair's_order": {"agree": 1, "disagree": 0}, "mean_difference": -0.02, "mean_absolute_difference_as_percent_of_the_mean_size": 0.0, "mean_absolute_difference_in_changes_between_members_as_percent_of_their_mean_size": 0.0}, "PBEsol against r²SCAN": {"on_each_member's_sign": {"agree": 2, "disagree": 0}, "on_each_pair's_order": {"agree": 1, "disagree": 0}, "mean_difference": 0.035, "mean_absolute_difference_as_percent_of_the_mean_size": 0.0, "mean_absolute_difference_in_changes_between_members_as_percent_of_their_mean_size": 3.6}}}, {"quantity": "shift from the substrate's own line, of a surface atom that the species has changed, in eV", "methods_and_checks": ["Plane-wave PAW DFT in VASP 6.6.1, as the difference of total energies with and without a core hole, corrected on a surface for the hole's periodic images. Each functional takes the same structure, which r²SCAN+rVV10 in our DFT code relaxed, mostly from a learned potential's proposal. Each element's binding energies are tied to one measured line, so the functionals' agreement on their size shows little, and it's their changes between members that test them. The runs have a frozen core, and on our test molecules r²SCAN's 2p shifts of Al, Si, P and S were on average 6 to 7% larger than all-electron PySCF's, by up to 0.6 eV, and some metals' were off by as large a share or more. A small shift whose initial- and final-state parts nearly cancel can be off by a larger one. A member with unlike atoms of an element gives the sort that its note names. Unless the quantity names an element, that atom can be of another element from one member to the next, as the one that binds comes first. Outside metals each face has its own zero, its vacuum level, so a change of binding energy between faces includes that of their potentials, and spectra wouldn't show it as it stands. Members can differ in their site and coverage, and their own records have the known errors."], "members": [{"member": "Cl", "note": "1s of surface O bonded to Si, and to Hf of the species; its sort is unchecked against measurements", "r²SCAN": -0.67, "HSE06": -0.67, "PBEsol": -0.61}, {"member": "NEtMe", "note": "1s of surface O bonded to Si, and to Hf of the species; its sort is unchecked against measurements", "r²SCAN": -1.04, "HSE06": -1.03, "PBEsol": -0.98}], "agreement": {"margin": 0.1, "all methods": {"on_each_member's_sign": {"agree": 2, "disagree": 0}, "on_each_pair's_order": {"agree": 1, "disagree": 0}}, "HSE06 against r²SCAN": {"on_each_member's_sign": {"agree": 2, "disagree": 0}, "on_each_pair's_order": {"agree": 1, "disagree": 0}, "mean_difference": 0.005, "mean_absolute_difference_as_percent_of_the_mean_size": 0.6, "mean_absolute_difference_in_changes_between_members_as_percent_of_their_mean_size": 2.7}, "PBEsol against r²SCAN": {"on_each_member's_sign": {"agree": 2, "disagree": 0}, "on_each_pair's_order": {"agree": 1, "disagree": 0}, "mean_difference": 0.06, "mean_absolute_difference_as_percent_of_the_mean_size": 7.0, "mean_absolute_difference_in_changes_between_members_as_percent_of_their_mean_size": 0.0}}}]}